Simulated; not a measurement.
{"formula": "LaWO4Br", "space_group": "C2/m", "property": "electric field gradients and quadrupole couplings", "method": {"name": "r²SCAN", "program": "dft", "known_error": "In our tests on 74 crystals, 83 quadrupole couplings of various elements lay typically 10% from the measured ones, and within 25% four times in five, though small ones can be far off."}, "notes": ["The gradients are for atoms at rest. Vzz is the tensor's principal value of largest size. A coupling is the size of eQVzz/h, for the isotope's tabulated quadrupole moment Q (Stone, IAEA, INDC(NDS)-0833, 2021). A site's number counts its element's sites in the structure's order.", "Spin–orbit coupling is left out, which can move the gradients at and beside W. In our tests it moved some heavy elements' by next to nothing, and Bi's in Bi₂Se₃ by over half.", "We haven't compared a gradient at W with measurement, so the known error doesn't cover it.", "The remaining notes are on the crystal's structure and ground state.", "In a wide-gap oxide of Ti, V, Nb, Ta, Mo or W, the gap in r²SCAN is typically 0 to 15% below the measured edge of absorption, by our tests."], "caution": "Some of these results are doubtful; see the notes after them.", "values": {"sites": {"La": {"Vzz_1e21_V_per_m2": 3.72, "asymmetry": 0.42, "isotope": "139La", "quadrupole_coupling_size_MHz": 18.6, "highest_NQR_line_MHz": 3.9}, "W": {"Vzz_1e21_V_per_m2": 17.4, "asymmetry": 0.3}, "O1": {"Vzz_1e21_V_per_m2": -2.12, "asymmetry": 0.77, "isotope": "17O", "quadrupole_coupling_size_MHz": 1.31, "highest_NQR_line_MHz": 0.361}, "O2": {"Vzz_1e21_V_per_m2": 2.11, "asymmetry": 0.81, "isotope": "17O", "quadrupole_coupling_size_MHz": 1.31, "highest_NQR_line_MHz": 0.357}, "O3": {"Vzz_1e21_V_per_m2": -2.91, "asymmetry": 0.82, "isotope": "17O", "quadrupole_coupling_size_MHz": 1.8, "highest_NQR_line_MHz": 0.491}, "Br": {"Vzz_1e21_V_per_m2": 6.64, "asymmetry": 0.21, "Vzz_axis": "towards a neighbouring O", "isotope": "79Br", "quadrupole_coupling_size_MHz": 49.6, "highest_NQR_line_MHz": 25.0}}}, "structure": {"cell": {"a": 10.859, "b": 7.574, "c": 7.165, "beta": 106.24}, "sites": [["La", "4i", 0.2314, 0, 0.1297], ["W", "4i", 0.3656, 0, 0.739], ["O", "4i", 0.3002, 0, 0.4842], ["O", "4i", 0.4653, 0, 0.2027], ["O", "8j", 0.1904, 0.3168, 0.1489], ["Br", "4i", 0.0168, 0, 0.7534]], "relaxed_in": "r²SCAN", "starting_structure": "a calculated one from the Alexandria database"}, "ground_state": {"method": "r²SCAN", "program": "dft", "energy_above_hull_meV_per_atom": 0, "magnetic_order": "none"}, "notes_on_the_results": {"notes": ["By Löwdin's projections, Br's p orbital along the axis of Vzz holds 1.76 electrons, and the two across it 1.86 each on average. These counts move charge from anions to cations, so they compare only between sites with like neighbours, and to about 0.03 electron. In our tests an imbalance of under 0.2 electron followed the gradient poorly.", "Where the asymmetry is near 1, Vzz's sign and axis say little."]}, "run_times": {"this_property": ["r²SCAN single point with electric field gradients (14 atoms, 144 k-points): 26 s on 4 vCPUs (Intel Xeon).", "r²SCAN single point (14 atoms, 144 k-points): 31 s on 4 vCPUs (Intel Xeon).", "Together these used 3.8 vCPU-minutes."]}}